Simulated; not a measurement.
{"material": "amorphous Si₅₂La₂₉Zr₁₉ oxynitride with 35% N", "nominal_atomic_percent": {"La": 11.25, "N": 21.43, "O": 39.79, "Si": 20.17, "Zr": 7.37}, "how_its_cells_were_made": "The learned potential PET-MAD-S 1.6 cooled 6 melts of about 98 atoms (starting temperature 3700 to 4100 K) at 81 to 91 K/ps, with its pressure corrected to DFT's, to 45% of their starting temperature, and then to 300 K in a few ps. VASP, in r²SCAN+rVV10 without spin, then relaxed each glass's atoms and volume at 0 K. Springs kept the hot anions from pairing. So fast a quench leaves more disorder than a real glass has, and the composition may really crystallise or unmix.", "cell": "Number 6 of 6. One cell's values scatter about the glass's.", "atoms_in_the_cell": {"La": 11, "N": 21, "O": 39, "Si": 20, "Zr": 7}, "structure": {"method": "A learned potential's quench, last relaxed in r²SCAN+rVV10 by our DFT code.", "cubic_cell_side_angstrom": 10.92, "positions_angstrom": {"La": [[7.88, 3.67, 3.95], [4.52, 5.96, 6.94], [0.94, 5.95, 10.05], [1.42, 2.89, 3.44], [6.89, 10.46, 4.99], [2.8, 10.74, 1.47], [9.53, 1.14, 10.44], [5.99, 2.63, 9.87], [6.75, 9.3, 0.48], [2.49, 10.27, 5.17], [1.82, 2.81, 7.74]], "N": [[2.76, 9.8, 9.86], [8.45, 5.64, 9.12], [10.56, 7.06, 6.67], [4.1, 6.37, 4.39], [6.34, 2.45, 7.53], [2.01, 6.78, 3.12], [6.12, 5.21, 2.85], [8.66, 1.03, 4.2], [1.78, 5.54, 6.17], [8.42, 0.59, 7.07], [3.49, 1.77, 9.7], [4.91, 7.37, 1.83], [2.29, 7.98, 5.72], [8.51, 2.72, 8.96], [3.16, 1.04, 3.5], [1.67, 7.75, 8.44], [0.59, 2.77, 5.76], [8.89, 3.15, 6.18], [5.8, 4.31, 5.4], [10.22, 2.23, 1.79], [10.37, 7.29, 0.69]], "O": [[9.87, 4.2, 10.64], [3.42, 9.1, 3.21], [7.4, 1.57, 0.85], [0.71, 4.67, 1.47], [6.6, 6.77, 7.32], [5.56, 5.25, 9.1], [5.8, 2.06, 2.91], [0.54, 9.72, 1.89], [4.77, 9.81, 6.06], [1.9, 3.89, 9.92], [6.74, 10.51, 2.63], [2.18, 2.15, 1.11], [5.13, 0.34, 0.83], [4.99, 10.77, 8.61], [6.82, 4.7, 0.32], [7.78, 10.6, 9.65], [10.7, 4.43, 8.2], [10.82, 4.84, 4.02], [8.56, 5.77, 5.13], [9.32, 9.13, 8.11], [3.38, 6.94, 10.31], [2.52, 0.21, 7.64], [3.93, 3.55, 7.11], [0.08, 9.86, 6.46], [0.17, 1.0, 8.62], [5.01, 1.74, 5.32], [4.42, 8.27, 8.27], [9.06, 9.89, 1.23], [10.79, 9.77, 10.3], [0.41, 0.58, 4.09], [6.81, 9.41, 7.5], [9.63, 7.56, 3.54], [8.64, 8.63, 5.61], [6.73, 7.22, 10.13], [4.12, 3.92, 0.32], [7.51, 7.28, 1.63], [6.93, 7.67, 4.05], [9.13, 4.87, 1.99], [3.88, 3.65, 3.67]], "Si": [[1.33, 7.14, 6.85], [5.2, 9.54, 7.57], [8.0, 2.28, 7.37], [2.87, 2.9, 10.79], [9.91, 8.58, 6.66], [6.9, 6.23, 8.77], [3.08, 8.21, 9.29], [3.62, 7.51, 2.99], [3.46, 0.25, 9.03], [9.3, 4.19, 9.02], [10.24, 3.83, 1.31], [6.34, 6.87, 2.71], [8.08, 10.23, 8.11], [4.97, 4.9, 4.05], [4.4, 2.06, 3.81], [2.39, 6.53, 4.83], [5.29, 3.01, 6.38], [6.28, 0.93, 1.82], [10.44, 9.02, 0.81], [8.46, 7.29, 4.62]], "Zr": [[9.87, 0.4, 2.75], [10.42, 4.76, 6.0], [0.79, 10.07, 8.55], [8.38, 5.98, 0.32], [0.04, 6.38, 2.65], [5.08, 5.7, 0.28], [10.1, 1.27, 5.76]]}}, "density": {"method": "The volume that VASP's r²SCAN+rVV10 gave after the learned potential's quench.", "known_error": "It was 4% from the measured density (root mean square) in 45 oxide glasses and dense films.", "g_per_cm3": 4.65}, "thermal_conductivity": {"method": "Calculated by the harmonic theory of Allen and Feldman, in r²SCAN+rVV10 without spin, by our plane-wave PAW DFT code. That relaxed the cell's atoms again at its volume, to 0.003 eV/Å, and found its force constants by perturbation theory, at 500 eV and Γ. They were interpolated to 4×4×4 wavevectors, with the long-ranged forces of the Born charges. A mode's diffusivity sums its couplings to the others by the heat flux, and we gave that sum's delta function a Gaussian's standard deviation of 1.3 meV, which is four spacings of the lower half of the modes. The modes have Bose–Einstein statistics, and the structure is frozen at every temperature. Anharmonicity, the long free paths of sound waves, any electrons' heat and a film's interfaces are left out.", "known_error": "It usually reads low, and it failed its check on films. For about 55 bulk oxide glasses at room temperature, it gave a median 0.8 of the measured value, and 0.65 to 1.1 for eight in ten. About a quarter of those were measured as diffusivities, which we multiplied by our own heat capacities. For 19 oxide and nitride films the median was 0.8 too, but that range was 0.5 to 1.6, and it predicted the changes between one laboratory's films no better than assuming none. In–Zn and In–Ga–Zn oxides read 0.45 to 0.75, and no oxide of Hf or Zr could be checked. Other temperatures are nearly unchecked, and the cold values can be much lower still, as Si₃N₄'s was at 100 K.", "at_300_k_w_per_m_k": 0.695, "along_x_y_and_z_at_300_k_w_per_m_k": [0.715, 0.645, 0.723], "by_temperature_w_per_m_k": {"100 K": 0.349, "150 K": 0.481, "200 K": 0.576, "250 K": 0.644, "300 K": 0.695, "400 K": 0.762, "500 K": 0.802, "600 K": 0.828}}, "dielectric_response": {"method": "Perturbation theory in r²SCAN+rVV10 by our DFT code, on a shifted 2×2×2 mesh, with the ions' part from the harmonic modes at Γ. One soft mode can dominate that part in a cell.", "known_error": "These weren't themselves checked against measurements. In 356 oxide cells both constants were a median 2% above those of a method in VASP, whose static constant erred by about 25% against measured oxides. That one was 1.6 to 1.8 times too high for five of nine films with much La or Zr, and only 0.4 to 0.6 of the four highest measured constants, those of Nb₂O₅, SrTa₂O₆, LaLuO₃ and a bismuth borate.", "electronic_dielectric_constant": 4.14, "static_dielectric_constant": 15.0, "mean_born_charges_e": {"La": 4.15, "N": -2.65, "O": -2.2, "Si": 3.21, "Zr": 4.51}}, "run_times": ["r²SCAN+rVV10 relaxation, perturbation theory with a field and Allen–Feldman sums in our DFT code (98 atoms): 435 s on 16 vCPUs (AMD EPYC)."]}